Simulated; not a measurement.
{"formula": "Sr6Fe(CN2)2N3", "space_group": "P2_12_12", "property": "magnetic ordering temperature, exchange couplings and magnons", "method": {"name": "r²SCAN linear response, with a classical Monte Carlo", "program": "The DFT code and UppASD 6.0.2"}, "notes": ["These values belong to the calculated collinear order, which may well not be the real one, and another order would have others.", "The spins are turned slightly, with all the electrons free to relax, and the energy is mapped on E = −Σ J e·e over pairs of unit vectors, so a positive J favours parallel spins.", "The Curie–Weiss temperature is much rougher than an ordering temperature, and can have the wrong sign where couplings compete.", "A coupling's neighbours are the number of such pairs that an atom of its first site has, on average.", "With the same couplings, quantum spins S would have mean-field and Curie–Weiss temperatures (S + 1)/S times as large as these classical ones.", "An element's sites are numbered as they come in the structure.", "The remaining notes are on the crystal's structure and ground state.", "r²SCAN can choose the wrong magnetic order, or give one to a crystal that really has none."], "caution": "Some of these results are doubtful; see the notes after them.", "values": {"neel_temperature_K": 3.1, "mean_field_temperature_K": 35, "curie_weiss_temperature_K": 35, "model_keeps_the_order": true, "magnon_bandwidth_meV": 11, "mean_spins_with_what_they_induce_μB": {"Fe": 3.0}, "chief_couplings": [{"pair": "Fe–Fe", "distance_Å": 3.85, "neighbours": 2, "spins": "parallel", "J_meV": 4.26}, {"pair": "Fe–Fe", "distance_Å": 7.7, "neighbours": 2, "spins": "parallel", "J_meV": 0.26}, {"pair": "Fe–Fe", "distance_Å": 8.87, "neighbours": 4, "spins": "half opposed", "J_meV": 0.0}]}, "structure": {"cell": {"a": 9.91, "b": 14.722, "c": 3.851}, "sites": [["Sr", "4c", 0.0712, 0.3903, 0.4457], ["Sr", "4c", 0.099, 0.8333, 0.9858], ["Sr", "4c", 0.244, 0.5572, 0.9459], ["Fe", "2a", 0, 0, 0.5181], ["C", "4c", 0.2266, 0.2195, 0.6794], ["N", "2b", 0, 0.5, 0.9384], ["N", "4c", 0.1333, 0.2484, 0.8591], ["N", "4c", 0.1681, 0.9448, 0.5221], ["N", "4c", 0.1712, 0.6922, 0.4713]], "relaxed_in": "r²SCAN", "starting_structure": "a measured one from the Crystallography Open Database"}, "ground_state": {"method": "r²SCAN", "program": "dft", "energy_above_hull_meV_per_atom": 0, "magnetic_order": "antiferromagnetic", "kind_of_order_is_decided_in_this_method": null}, "notes_on_the_results": {"notes": ["In this calculation it is an insulator. The moment on N3 (0.13 μB) counts as induced, and not as a spin. Induced moments are by Hirshfeld's partitioning.", "All of one atom's couplings add up to: Fe +9.08 meV. In such a sum each counts as positive where it favours this order. The model fades them out between 7 and 14 Å, and each sum is of the faded ones, though the chief couplings are given whole. In the model, parallel spins lie 0.08 meV per spin above this order, with the structure held.", "This order isn't quite stable in the model, but cooling it in UppASD finds nothing that is lower by a thousandth of its energy. But the DFT code, with all the couplings that its k-mesh gives and none faded out, warned that the order is unstable. So it is doubtful that the order holds, though the model keeps it.", "In one direction its order has next to no stiffness, since its layers or chains are hardly coupled or since couplings cancel, and a lone layer or chain of such spins never quite orders. So the Monte Carlo's figure is only an estimate: the temperature at which the order spreads across the finite sample that was simulated, or across one of its layers. Whether and where the real crystal orders would depend on its anisotropy and on quantum fluctuations, which are left out.", "The magnons are from linear spin-wave theory without anisotropy, and a softer mode lies below the long waves, so no speed is given for them.", "The response is on a k-mesh of 24 points, with a smearing of 0.05 eV.", "For Cr, Mn, Fe and Ni, r²SCAN's couplings are usually too strong (judging by Alaei et al., arXiv:2504.15764). Classical spins order too low, which partly hides that in the temperature.", "The model couldn't be checked against the crystal's own energy with parallel spins.", "The remaining notes are on the crystal's structure and ground state.", "Whether the kind of order is decided isn't given, since it didn't pass our checks.", "Without a U, the gap in r²SCAN of a compound with moments on an open d shell can be several times too narrow."]}, "run_times": {"this_property": ["r²SCAN single point (64 atoms, 20 k-points, spin-polarised, light settings): 67 s on 16 vCPUs (AMD EPYC).", "r²SCAN single point with exchange couplings (64 atoms, 24 k-points, spin-polarised): 15 min on 60 vCPUs (Intel Xeon).", "UppASD, classical Heisenberg Monte Carlo temperature scan with the model's ground state and spin waves (4 spins and 72 couplings per cell, supercells of some thousands of spins): 1.8 min on 2 vCPUs (AMD EPYC).", "UppASD, classical Heisenberg Monte Carlo temperature scan with the model's ground state and spin waves, repeated with runs 16 times as long (4 spins and 72 couplings per cell, supercells of some thousands of spins): 19 min on 4 vCPUs (Intel Xeon).", "Together these used 16 vCPU-hours."]}}